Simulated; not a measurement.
{"formula": "SrHgZn2F8", "space_group": "I-4", "property": "effective masses", "method": {"name": "r²SCAN without spin–orbit coupling or phonons, as the bare bands' conductivity masses, averaged over each edge's carriers at 300 K", "program": "The DFT code and BoltzTraP2 26.3.1", "known_error": "We have no test on bands as narrow as its holes', whose masses depend strongly on the functional, and whose real carriers often hop as small polarons, while in our tests the electrons' masses of 12 semiconductors were 8% off HSE06's."}, "notes": ["A carrier's mass is the harmonic mean over directions.", "The distance to the next band is the least at one k-point, among the states within 0.1 eV of the edge.", "Spin–orbit coupling on its heavy atoms can change the masses markedly.", "Coordinates of k are in the reciprocal axes of the conventional cell.", "The remaining notes are on the crystal's structure and ground state.", "The gap of a halide in r²SCAN is typically 25 to 35% too narrow, by our tests.", "With spin–orbit coupling a gap in r²SCAN is usually too narrow, so it needn't be nearer the real one than the gap without."], "values": {"electron_mass_mₑ": 0.56, "electron_density_of_states_mass_mₑ": 0.55, "effective_density_of_conduction_states_at_300_K_per_cm3": 1e+19, "conduction_bottom_at": "Γ", "distance_to_the_next_conduction_band_eV": 4.24, "hole_mass_mₑ": 4.9, "hole_masses_by_direction_mₑ": {"in the ab plane": 4.0, "along c": 8.8}, "hole_density_of_states_mass_mₑ": 9.9, "effective_density_of_valence_states_at_300_K_per_cm3": 7.9e+20, "valence_top_at": "near k = (0.04, 0.37, 0)", "distance_to_the_next_valence_band_eV": 0.07}, "structure": {"cell": {"a": 5.381, "c": 11.344}, "sites": [["Sr", "2a", 0, 0, 0], ["Hg", "2c", 0, 0.5, 0.25], ["Zn", "2b", 0, 0, 0.5], ["Zn", "2d", 0, 0.5, 0.75], ["F", "8g", 0.1678, 0.2528, 0.4103], ["F", "8g", 0.1796, 0.7505, 0.8359]], "relaxed_in": "r²SCAN", "starting_structure": "a calculated one from the Alexandria database"}, "ground_state": {"method": "r²SCAN", "program": "dft", "energy_above_hull_meV_per_atom": 27, "magnetic_order": "none"}, "run_times": {"this_property": ["r²SCAN single point with band energies, 3 runs (12 atoms, 75 k-points): from 15 s (bands at 1 k-point) to 34 s (bands at 67 k-points) on 4 vCPUs (Intel Xeon), summing to 76 s.", "r²SCAN single point with band energies, 3 runs (12 atoms, 75 k-points): from 11 s (bands at 283 k-points) to 22 s (bands at 320 k-points) on 16 vCPUs, summing to 53 s.", "BoltzTraP2, band interpolation and Boltzmann transport (12 atoms, 6 bands, 394 irreducible k-points): 6 s on 4 vCPUs (AMD EPYC).", "Together these used 20 vCPU-minutes."]}}